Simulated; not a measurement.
{"formula": "Ba2EuMoO6", "space_group": "Fm-3m", "property": "magnetic ground state among collinear orders", "method": {"name": "r²SCAN", "program": "dft", "known_error": "On compounds whose moments are Eu's in our tests, it told rightly whether a magnet has a net moment or is an antiferromagnet in 40 of 65, gave a net moment to 25 of the 51 antiferromagnets, and gave moments to all 6 that have no magnetic order. Its competing phases and elements may have used any of our builds. Put on one zero, their energies agreed within 0.13 meV per atom in nine of ten, but about one magnetic run in fifty ended in another state."}, "notes": ["The moments are spins alone, and a site's is that within a sphere whose radius is about 0.4 of its atom's shortest bond.", "The polarisation is averaged over about 0.1 eV.", "r²SCAN can make the volume of a compound of divalent Eu 5% too small. It also binds trivalent Eu too weakly, by about 0.6 eV for each Eu atom beyond its usual error, in our test against measurement.", "r²SCAN can choose the wrong magnetic order in a metal."], "caution": "Some of these results are doubtful; see the notes after them.", "structure": {"cell": {"a": 8.516}, "sites": [["Ba", "8c", 0.25, 0.25, 0.25], ["Eu", "4a", 0, 0, 0], ["Mo", "4b", 0.5, 0.5, 0.5], ["O", "24e", 0.272, 0, 0]], "relaxed_in": "r²SCAN", "starting_structure": "a calculated one from the Materials Project"}, "values": {"magnetic_order": "ferromagnetic", "kind_of_order_is_decided_in_this_method": true, "net_moment_μB_per_formula_unit": 7.0, "magnetisation_T": 0.53, "site_moments_μB": {"Eu": 6.27, "Mo": 0.29}, "spin_polarisation_at_fermi_level_percent": 100, "whole_band_gap_of_the_insulating_spin_eV": 2.9, "list_of_orders": [{"order": "parallel spins", "energy_meV_per_magnetic_atom": 0}, {"order": "spins opposed in 2/3 of the Eu–Eu pairs at 6.02 Å", "energy_meV_per_magnetic_atom": 29}, {"order": "spins opposed in half of the Eu–Eu pairs at 6.02 Å", "energy_meV_per_magnetic_atom": 45}]}, "ground_state": {"method": "r²SCAN", "program": "dft", "energy_above_hull_meV_per_atom": 7}, "notes_on_the_results": {"notes": ["By their coarse meshes of k-points, the list's energies can be several meV off.", "The crystal lies 7 meV per atom above another structure of this formula, one built by analogy with a form of Ba₂GdMoO₆, in space group P-1.", "Its Eu has a moment of about 6 μB, which marks it as trivalent, or nearly so. The real trivalent ion has no moment in its ground state, since its orbital moment, which is left out here, cancels its spin. r²SCAN also puts its one empty majority-spin 4f level at or just above the Fermi level, which closes any real gap or makes it far too narrow.", "This is the lowest state found from 11 collinear starts. The list's distances and energies, per Eu, are from rougher runs with fewer k-points, on one structure close to the final one. With the two compared states relaxed and with the full k-points, the best other state (spins opposed in 1/4 of the pairs at 6.02 Å) lies 25 meV per Eu higher.", "It is a half-metal, with its gap in the minority spin. r²SCAN puts europium's filled 4f states too high, which often closes a gap, and then makes its magnetic order and spin polarisation unreliable. In that functional the crystal's electrons nearly fill whole bands, so the real one may well be a semiconductor."]}}